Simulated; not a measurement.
{"formula": "Y2Bi", "space_group": "P4/nmm", "property": "plasma frequency and Fermi velocity", "method": {"name": "r²SCAN+rVV10", "program": "The DFT code and BoltzTraP2 26.3.1", "known_error": "In our tests on 28 metals, its plasma frequencies missed the measured ones by 13% in the median and were mostly too high, most of all in the magnets Fe and FeSn, at 1.7 and 2.6 times the measured."}, "notes": ["BoltzTraP2 interpolated the bands from 288 irreducible k-points. The sums over the Fermi surface are at 300 K, without spin–orbit coupling. The plasma frequency is Drude's, unscreened. All electrons are taken to have one mean free path λ, which isn't calculated. Correlations that make electrons heavier are left out.", "These are the figures of the magnetic order that is given, and can change much with that order."], "caution": "The crystal's structure or ground state is in some doubt; see the notes after the results.", "values": {"plasma_frequency_eV": 2.9, "rms_fermi_velocity_1e5_m_per_s": 3.95, "resistivity_times_mean_free_path_1e-16_ohm_m2": 23.7, "lowest_plasma_frequency_eV": 1.43, "highest_plasma_frequency_eV": 3.4, "resistivity_times_mean_free_path_along_best_axis_1e-16_ohm_m2": 17.5, "resistivity_times_mean_free_path_along_worst_axis_1e-16_ohm_m2": 82.1, "spin_polarisation_of_current_percent": 13}, "structure": {"origin_choice": 2, "cell": {"a": 4.529, "c": 8.587}, "sites": [["Y", "2a", 0.75, 0.25, 0], ["Y", "2c", 0.25, 0.25, 0.3497], ["Bi", "2c", 0.25, 0.25, 0.7187]], "relaxed_in": "r²SCAN+rVV10", "starting_structure": "a calculated one from the Open Quantum Materials Database"}, "ground_state": {"method": "r²SCAN+rVV10", "program": "dft", "energy_above_hull_meV_per_atom": 1, "magnetic_order": "ferromagnetic", "kind_of_order_is_decided_in_this_method": false}, "notes_on_the_results": {"notes": ["The plasma frequency is 3.40 eV in the ab plane and 1.43 along c, with a root mean square of 2.90.", "The resistivity times λ is 17.5 × 10⁻¹⁶ Ω m² in the ab plane and 82.1 along c, with a harmonic mean of 23.7.", "The mean plasma frequency is 2.18 eV for the majority spin and 1.91 eV for the minority spin, which add in squares. In these sums the two spins have 0.36 and 0.24 states per eV and atom, with root-mean-square velocities of 3.85 and 4.10 × 10⁵ m/s. With one relaxation time, the current's spin polarisation is 13%, in favour of the majority spin.", "The remaining notes are on the crystal's structure and ground state.", "Learned potentials relaxed some other structures of this formula and put them higher, and DFT didn't calculate them, so one may still be lower.", "The magnetic order is undecided, since the lowest states are too close to rank with confidence. DFT often gives a metal weak moments that the real one lacks, so this one's may not be real."]}, "run_times": {"this_property": ["r²SCAN+rVV10 single point with band energies, 5 runs (6 atoms, 512 k-points, spin-polarised): from 11 s (bands at 54 k-points) to 21 s (bands at 320 k-points) on 16 vCPUs (AMD EPYC), summing to 78 s.", "BoltzTraP2, band interpolation and Boltzmann transport, 3 runs (6 atoms, 8 bands): from 3 s (54 irreducible k-points) to 3 s (288 irreducible k-points) on 4 vCPUs (AMD EPYC), summing to 9 s.", "Together these used 21 vCPU-minutes."]}}